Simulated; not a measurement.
{"material": "amorphous La₀.₈Al₀.₂O₁.₅ on Ge", "family": "amorphous insulators on silicon, germanium and other cubic channels", "design": {"channel": "Ge", "host": "La", "guest": "Al", "share": 0.2, "nitrogen": 0}, "what": "one periodic stack of amorphous La₀.₈Al₀.₂O₁.₅ and Ge(001), with two interfaces", "formula": "Al9La37Ge88O85", "method": "A stack is periodic, with two abrupt interfaces on Ge(001), and has no native oxide, interlayer, hydrogen or fixed charge. The insulator has just enough extra anions to take the electrons of the faces' cut bonds. The insulator was melted and quenched between the faces by the learned potential PET-MAD, with every mass set to 25 u, under restraints that keep the channel whole, its back bonds free of anions, the anions apart and the film unpolarised. Then r²SCAN relaxed it for up to about eight steps at one k-point, with the channel's inner planes held, and lined up the two sides by the potentials at their atoms. The insulator's edges are medians over 6 cells of the glass alone, which PET-MAD quenched and r²SCAN relaxed. They are from PBE0 with 1/ε∞ of exact exchange, in one snapshot of PET-MAD's zero-point and 300 K vibrations. The channel's edges are HSE06's at r²SCAN's lattice, with the valence edge raised as spin–orbit coupling raises r²SCAN's. The code is our DFT code, but for the channel's lattice and spin–orbit shift and the glass's ε∞, which are VASP's.", "check_against_measurements": {"summary": "This method failed its check, against internal photoemission from one group on 12 channels and photoemission from seven groups on silicon. Between channels, a change in the insulator's conduction edge over the channel's valence edge was 0.68 eV off (root mean square), where 0.5 was allowed and predicting no change gives 0.70. A change of insulator was 0.69 eV off for electrons, against 0.64, and 0.87 for holes, against 0.92. Without silica, both were about twice as far off as predicting no change. Against internal photoemission, the conduction edges of insulators other than silica lay 0.5 eV too low on silicon, on average, and 0.5 eV too high on germanium. Barriers for holes were 0.7 eV too high on average, and Al₂O₃'s and HfO₂'s on silicon 0.9 to 2.3 eV too high. Nine of the alloy channels weren't compared, SiGe among them. The channel's gap, which the barrier for electrons subtracts, is unchecked, as are the density, the permittivity and the bonds.", "properties": {}}, "caveats": ["The potential feels no long-range field, and it sets where the ions near the interface end up, and so the interface's dipole. Melting eight pairs again in r²SCAN moved their mean barriers by up to 0.7 eV, and the standard errors leave that out.", "A stack has a gap if r²SCAN gives it over 0.3 eV at its one k-point. The others are averaged in, and the mean is unsound if they are the majority.", "By our own rule, a cell is partly crystallised if its cations' strongest Bragg peak is over half a perfect crystal's. Glassy ones have 0.15 to 0.4 of it, and some lie between.", "The hybrid's gaps of these glasses can miss those of real films by about 2 eV either way. Silica's is 9.9 eV against a measured 8.9 (Afanas'ev and Stesmans, 2000)."], "against_photoemission": "This very pair wasn't compared. In the check's Hf₂La₂O₇ on Ge, the insulator's conduction edge over the channel's valence edge is 0.71 eV above one group's measured value, and the barrier for holes is 0.65 eV below what follows from that group's gap of the insulator. This design may miss by another amount.", "this_stack": {"electron_barrier_ev": 2.35, "hole_barrier_ev": 2.52, "r2scan_gap_at_one_k_point_ev": 0.965}, "mean_of_all_stacks": {"electron_barrier_ev": 2.79, "hole_barrier_ev": 2.079, "percent_with_a_gap": 70.0}, "partly_crystallised": false, "strongest_bragg_peak_of_the_cations": 0.203, "mean_atom_of_the_channel_faces": {"bonds_to_insulator_anions": 2.062, "bonds_to_insulator_cations": 0.0, "bonds_along_the_face": 0.0, "share_with_under_four_bonds": 0.0}, "largest_force_left_ev_angstrom": 0.092, "quench_ps": 13.8, "structure_from_learned_potential": {"lattice_angstrom": [[11.361, 0.0, 0.0], [0.0, 11.361, 0.0], [0.0, 0.0, 33.105]], "sites_fractional": [["Ge", 0.0206, 0.0159, 0.4237], ["Ge", 0.243, 0.2169, 0.4389], ["Ge", 0.0256, 0.5018, 0.4226], ["Ge", 0.2328, 0.707, 0.4291], ["Ge", 0.5442, 0.9912, 0.4313], ["Ge", 0.7349, 0.2253, 0.431], ["Ge", 0.5313, 0.5099, 0.4307], ["Ge", 0.7484, 0.7196, 0.4184], ["Ge", 0.1447, 0.3562, 0.3884], ["Ge", 0.3856, 0.1122, 0.394], ["Ge", 0.1276, 0.86, 0.3879], ["Ge", 0.3818, 0.6109, 0.3868], ["Ge", 0.6255, 0.3628, 0.3874], ["Ge", 0.8819, 0.133, 0.3848], ["Ge", 0.6372, 0.8685, 0.3807], ["Ge", 0.8839, 0.6049, 0.3795], ["Ge", 0.0055, 0.2559, 0.343], ["Ge", 0.2533, 0.996, 0.3469], ["Ge", 0.9994, 0.7485, 0.3424], ["Ge", 0.2524, 0.4942, 0.3439], ["Ge", 0.4942, 0.2434, 0.3456], ["Ge", 0.7572, 0.0048, 0.3422], ["Ge", 0.4969, 0.7476, 0.3432], ["Ge", 0.7448, 0.4888, 0.342], ["Ge", 0.125, 0.125, 0.3003], ["Ge", 0.375, 0.375, 0.3003], ["Ge", 0.125, 0.625, 0.3003], ["Ge", 0.375, 0.875, 0.3003], ["Ge", 0.625, 0.125, 0.3003], ["Ge", 0.875, 0.375, 0.3003], ["Ge", 0.625, 0.625, 0.3003], ["Ge", 0.875, 0.875, 0.3003], ["Ge", 0.0, 0.0, 0.2574], ["Ge", 0.25, 0.25, 0.2574], ["Ge", 0.0, 0.5, 0.2574], ["Ge", 0.25, 0.75, 0.2574], ["Ge", 0.5, 0.0, 0.2574], ["Ge", 0.75, 0.25, 0.2574], ["Ge", 0.5, 0.5, 0.2574], ["Ge", 0.75, 0.75, 0.2574], ["Ge", 0.125, 0.375, 0.2145], ["Ge", 0.375, 0.125, 0.2145], ["Ge", 0.125, 0.875, 0.2145], ["Ge", 0.375, 0.625, 0.2145], ["Ge", 0.625, 0.375, 0.2145], ["Ge", 0.875, 0.125, 0.2145], ["Ge", 0.625, 0.875, 0.2145], ["Ge", 0.875, 0.625, 0.2145], ["Ge", 0.0, 0.25, 0.1716], ["Ge", 0.25, 0.0, 0.1716], ["Ge", 0.0, 0.75, 0.1716], ["Ge", 0.25, 0.5, 0.1716], ["Ge", 0.5, 0.25, 0.1716], ["Ge", 0.75, 0.0, 0.1716], ["Ge", 0.5, 0.75, 0.1716], ["Ge", 0.75, 0.5, 0.1716], ["Ge", 0.125, 0.125, 0.1287], ["Ge", 0.375, 0.375, 0.1287], ["Ge", 0.125, 0.625, 0.1287], ["Ge", 0.375, 0.875, 0.1287], ["Ge", 0.625, 0.125, 0.1287], ["Ge", 0.875, 0.375, 0.1287], ["Ge", 0.625, 0.625, 0.1287], ["Ge", 0.875, 0.875, 0.1287], ["Ge", 0.9987, 0.0008, 0.0847], ["Ge", 0.2539, 0.2509, 0.0823], ["Ge", 0.0038, 0.5014, 0.0858], ["Ge", 0.2458, 0.7518, 0.0845], ["Ge", 0.5011, 0.0034, 0.085], ["Ge", 0.7488, 0.2505, 0.0848], ["Ge", 0.4919, 0.506, 0.0858], ["Ge", 0.7484, 0.7567, 0.0851], ["Ge", 0.134, 0.3876, 0.04], ["Ge", 0.381, 0.1246, 0.0379], ["Ge", 0.125, 0.8804, 0.0404], ["Ge", 0.3671, 0.6255, 0.0406], ["Ge", 0.6183, 0.3861, 0.0444], ["Ge", 0.8721, 0.1201, 0.0408], ["Ge", 0.6392, 0.897, 0.0412], ["Ge", 0.8832, 0.6365, 0.0448], ["Ge", 0.0008, 0.2637, 0.0011], ["Ge", 0.2779, 0.971, 0.9961], ["Ge", 0.9998, 0.7551, 0.9961], ["Ge", 0.2168, 0.5379, 0.9906], ["Ge", 0.5044, 0.2626, 0.9965], ["Ge", 0.7126, 0.0574, 0.9852], ["Ge", 0.5035, 0.7624, 0.0084], ["Ge", 0.7802, 0.485, 0.008], ["O", 0.786, 0.7589, 0.5429], ["O", 0.5344, 0.2451, 0.8303], ["La", 0.6117, 0.3954, 0.5433], ["La", 0.2327, 0.9002, 0.5164], ["O", 0.8755, 0.8982, 0.6873], ["O", 0.6215, 0.239, 0.7287], ["O", 0.814, 0.6536, 0.6271], ["O", 0.7301, 0.9592, 0.7462], ["La", 0.1185, 0.7211, 0.9002], ["O", 0.0756, 0.5764, 0.857], ["O", 0.8208, 0.2764, 0.6552], ["O", 0.8287, 0.7676, 0.4608], ["La", 0.6437, 0.1034, 0.7839], ["O", 0.2345, 0.9931, 0.9464], ["La", 0.2496, 0.6042, 0.5981], ["O", 0.1233, 0.0582, 0.5337], ["O", 0.1777, 0.6124, 0.6607], ["O", 0.7488, 0.1541, 0.8757], ["La", 0.164, 0.9588, 0.7484], ["O", 0.5859, 0.8008, 0.8005], ["O", 0.2371, 0.3967, 0.6047], ["O", 0.3518, 0.9393, 0.665], ["O", 0.5547, 0.9009, 0.4749], ["O", 0.302, 0.3469, 0.7609], ["O", 0.4055, 0.7078, 0.6272], ["La", 0.6182, 0.2679, 0.6382], ["O", 0.6633, 0.839, 0.6122], ["La", 0.853, 0.1031, 0.6077], ["O", 0.4439, 0.0547, 0.7655], ["O", 0.1966, 0.1049, 0.7012], ["O", 0.3404, 0.552, 0.7209], ["La", 0.9487, 0.606, 0.7994], ["O", 0.7831, 0.507, 0.9553], ["O", 0.9449, 0.8011, 0.9483], ["O", 0.111, 0.6164, 0.4474], ["O", 0.2344, 0.0267, 0.8121], ["O", 0.6586, 0.0947, 0.4485], ["O", 0.3023, 0.4308, 0.8478], ["La", 0.6727, 0.4082, 0.8241], ["La", 0.8106, 0.303, 0.9304], ["O", 0.7097, 0.2131, 0.5801], ["Al", 0.3494, 0.2939, 0.617], ["O", 0.4439, 0.2962, 0.9486], ["O", 0.0509, 0.8047, 0.5226], ["Al", 0.8664, 0.2049, 0.843], ["O", 0.6362, 0.4151, 0.893], ["La", 0.3327, 0.2227, 0.8137], ["O", 0.4726, 0.3222, 0.5869], ["La", 0.7592, 0.9265, 0.4998], ["O", 0.8632, 0.7297, 0.7459], ["La", 0.5505, 0.1597, 0.8987], ["La", 0.4205, 0.4624, 0.9025], ["O", 0.5409, 0.5894, 0.5604], ["La", 0.4621, 0.8393, 0.9142], ["O", 0.6514, 0.489, 0.6979], ["Al", 0.8642, 0.8852, 0.7406], ["O", 0.8513, 0.45, 0.5393], ["O", 0.2169, 0.2177, 0.8725], ["La", 0.4544, 0.9096, 0.6061], ["La", 0.5041, 0.7011, 0.5064], ["O", 0.2659, 0.261, 0.4879], ["O", 0.7982, 0.2409, 0.7966], ["La", 0.1687, 0.2467, 0.553], ["O", 0.3999, 0.3054, 0.6674], ["La", 0.2935, 0.5567, 0.7922], ["La", 0.808, 0.3583, 0.7203], ["La", 0.4818, 0.3995, 0.727], ["O", 0.3064, 0.7443, 0.474], ["Al", 0.8002, 0.7794, 0.5954], ["O", 0.6318, 0.9891, 0.9426], ["O", 0.8636, 0.3495, 0.0034], ["La", 0.4, 0.8885, 0.8126], ["La", 0.4022, 0.1108, 0.6986], ["O", 0.9363, 0.8555, 0.6052], ["Al", 0.9456, 0.9504, 0.8248], ["O", 0.1468, 0.0897, 0.4445], ["O", 0.5685, 0.7444, 0.6959], ["O", 0.3906, 0.858, 0.9841], ["O", 0.7966, 0.9159, 0.8302], ["O", 0.633, 0.6327, 0.4419], ["La", 0.3242, 0.742, 0.6937], ["O", 0.1286, 0.8455, 0.6904], ["O", 0.8657, 0.0358, 0.5427], ["La", 0.1768, 0.0245, 0.8798], ["O", 0.2399, 0.5017, 0.9386], ["O", 0.6641, 0.8206, 0.8868], ["La", 0.9793, 0.7111, 0.6741], ["O", 0.0355, 0.1709, 0.6055], ["O", 0.2958, 0.1481, 0.6066], ["O", 0.2907, 0.7869, 0.7653], ["O", 0.5305, 0.5101, 0.7856], ["O", 0.1106, 0.6522, 0.9759], ["O", 0.9702, 0.0909, 0.8452], ["La", 0.5994, 0.6162, 0.6324], ["Al", 0.0501, 0.794, 0.5758], ["La", 0.6674, 0.9151, 0.6813], ["O", 0.0215, 0.2834, 0.9477], ["O", 0.4868, 0.6408, 0.8887], ["O", 0.9749, 0.9367, 0.7733], ["O", 0.1101, 0.5374, 0.761], ["Al", 0.8879, 0.3523, 0.5001], ["O", 0.0178, 0.8655, 0.8618], ["Al", 0.6998, 0.7951, 0.8355], ["O", 0.4982, 0.4872, 0.4816], ["La", 0.1548, 0.0172, 0.6383], ["O", 0.0435, 0.6368, 0.5803], ["O", 0.6881, 0.4472, 0.6084], ["La", 0.8852, 0.4496, 0.6141], ["La", 0.1651, 0.4431, 0.7022], ["O", 0.986, 0.2409, 0.5119], ["O", 0.4087, 0.8457, 0.5443], ["O", 0.19, 0.8469, 0.5897], ["O", 0.5637, 0.0653, 0.6516], ["La", 0.9327, 0.6409, 0.5105], ["O", 0.9415, 0.0053, 0.4698], ["O", 0.2805, 0.8189, 0.875], ["La", 0.6844, 0.6226, 0.91], ["O", 0.8001, 0.4928, 0.7732], ["O", 0.4444, 0.015, 0.8713], ["Al", 0.9838, 0.0858, 0.5138], ["O", 0.9504, 0.4583, 0.4668], ["La", 0.1134, 0.3801, 0.8886], ["La", 0.8211, 0.9469, 0.9065], ["O", 0.8401, 0.0915, 0.9537], ["O", 0.7609, 0.6505, 0.8373], ["O", 0.5684, 0.7036, 0.9644], ["O", 0.9615, 0.4845, 0.6824], ["O", 0.6404, 0.2003, 0.9743], ["O", 0.7584, 0.2966, 0.4778], ["La", 0.6558, 0.6516, 0.7521], ["O", 0.9125, 0.3367, 0.8668]]}, "structure_after_r2scan": {"lattice_angstrom": [[11.361, 0.0, 0.0], [0.0, 11.361, 0.0], [0.0, 0.0, 33.105]], "sites_fractional": [["Ge", 0.0185, 0.0175, 0.4244], ["Ge", 0.2372, 0.2167, 0.4397], ["Ge", 0.0199, 0.5031, 0.4232], ["Ge", 0.2278, 0.7072, 0.4288], ["Ge", 0.54, 0.9942, 0.4302], ["Ge", 0.7311, 0.2269, 0.4302], ["Ge", 0.5269, 0.5134, 0.4309], ["Ge", 0.7435, 0.7206, 0.4185], ["Ge", 0.1392, 0.357, 0.3892], ["Ge", 0.3817, 0.1157, 0.3942], ["Ge", 0.1243, 0.8616, 0.3884], ["Ge", 0.3779, 0.6124, 0.3868], ["Ge", 0.6223, 0.3655, 0.3875], ["Ge", 0.8807, 0.1333, 0.3851], ["Ge", 0.6345, 0.8699, 0.3808], ["Ge", 0.8805, 0.6072, 0.38], ["Ge", 0.0038, 0.2551, 0.3425], ["Ge", 0.2516, 0.9965, 0.3467], ["Ge", 0.9987, 0.7482, 0.3422], ["Ge", 0.2504, 0.4931, 0.3437], ["Ge", 0.4937, 0.244, 0.345], ["Ge", 0.7562, 0.0043, 0.342], ["Ge", 0.496, 0.7471, 0.3429], ["Ge", 0.7443, 0.4891, 0.3418], ["Ge", 0.125, 0.125, 0.3003], ["Ge", 0.375, 0.375, 0.3003], ["Ge", 0.125, 0.625, 0.3003], ["Ge", 0.375, 0.875, 0.3003], ["Ge", 0.625, 0.125, 0.3003], ["Ge", 0.875, 0.375, 0.3003], ["Ge", 0.625, 0.625, 0.3003], ["Ge", 0.875, 0.875, 0.3003], ["Ge", 0.0, 0.0, 0.2574], ["Ge", 0.25, 0.25, 0.2574], ["Ge", 0.0, 0.5, 0.2574], ["Ge", 0.25, 0.75, 0.2574], ["Ge", 0.5, 0.0, 0.2574], ["Ge", 0.75, 0.25, 0.2574], ["Ge", 0.5, 0.5, 0.2574], ["Ge", 0.75, 0.75, 0.2574], ["Ge", 0.125, 0.375, 0.2145], ["Ge", 0.375, 0.125, 0.2145], ["Ge", 0.125, 0.875, 0.2145], ["Ge", 0.375, 0.625, 0.2145], ["Ge", 0.625, 0.375, 0.2145], ["Ge", 0.875, 0.125, 0.2145], ["Ge", 0.625, 0.875, 0.2145], ["Ge", 0.875, 0.625, 0.2145], ["Ge", 0.0, 0.25, 0.1716], ["Ge", 0.25, 0.0, 0.1716], ["Ge", 0.0, 0.75, 0.1716], ["Ge", 0.25, 0.5, 0.1716], ["Ge", 0.5, 0.25, 0.1716], ["Ge", 0.75, 0.0, 0.1716], ["Ge", 0.5, 0.75, 0.1716], ["Ge", 0.75, 0.5, 0.1716], ["Ge", 0.125, 0.125, 0.1287], ["Ge", 0.375, 0.375, 0.1287], ["Ge", 0.125, 0.625, 0.1287], ["Ge", 0.375, 0.875, 0.1287], ["Ge", 0.625, 0.125, 0.1287], ["Ge", 0.875, 0.375, 0.1287], ["Ge", 0.625, 0.625, 0.1287], ["Ge", 0.875, 0.875, 0.1287], ["Ge", 0.9958, 0.0026, 0.0852], ["Ge", 0.2522, 0.2522, 0.0835], ["Ge", 0.0012, 0.5036, 0.0863], ["Ge", 0.244, 0.7521, 0.0852], ["Ge", 0.4997, 0.0036, 0.086], ["Ge", 0.7475, 0.2522, 0.0853], ["Ge", 0.4891, 0.5071, 0.0866], ["Ge", 0.7463, 0.7595, 0.0858], ["Ge", 0.1302, 0.3872, 0.0413], ["Ge", 0.3784, 0.1252, 0.0397], ["Ge", 0.1226, 0.8814, 0.0417], ["Ge", 0.3642, 0.6257, 0.0413], ["Ge", 0.6155, 0.3883, 0.0455], ["Ge", 0.868, 0.1213, 0.0412], ["Ge", 0.6357, 0.8976, 0.0418], ["Ge", 0.8797, 0.6396, 0.0454], ["Ge", 0.9907, 0.2689, 0.0039], ["Ge", 0.2748, 0.973, 0.9985], ["Ge", 0.0009, 0.7548, 0.9977], ["Ge", 0.2124, 0.5356, 0.9929], ["Ge", 0.5044, 0.2606, 0.9995], ["Ge", 0.7118, 0.054, 0.9877], ["Ge", 0.4992, 0.7639, 0.0109], ["Ge", 0.7756, 0.4891, 0.0096], ["O", 0.7733, 0.7634, 0.5435], ["O", 0.5175, 0.2438, 0.8345], ["La", 0.5978, 0.4011, 0.5444], ["La", 0.2186, 0.9057, 0.5142], ["O", 0.8568, 0.9023, 0.6883], ["O", 0.6056, 0.2412, 0.7316], ["O", 0.8006, 0.6591, 0.628], ["O", 0.7086, 0.9537, 0.748], ["La", 0.1064, 0.7178, 0.9003], ["O", 0.0655, 0.5725, 0.8572], ["O", 0.8031, 0.2777, 0.6563], ["O", 0.8222, 0.7678, 0.4613], ["La", 0.6262, 0.1036, 0.7848], ["O", 0.2319, 0.9991, 0.9492], ["La", 0.2351, 0.6092, 0.5986], ["O", 0.1088, 0.0614, 0.5355], ["O", 0.1612, 0.6165, 0.6619], ["O", 0.7361, 0.1522, 0.8798], ["La", 0.1458, 0.9626, 0.7496], ["O", 0.5679, 0.7987, 0.8042], ["O", 0.219, 0.4012, 0.6053], ["O", 0.3341, 0.9428, 0.6671], ["O", 0.5448, 0.9072, 0.4743], ["O", 0.284, 0.345, 0.7619], ["O", 0.3895, 0.7116, 0.6285], ["La", 0.5998, 0.2743, 0.6395], ["O", 0.6495, 0.8433, 0.6131], ["La", 0.8341, 0.1093, 0.6073], ["O", 0.4242, 0.0589, 0.7671], ["O", 0.1756, 0.1088, 0.7021], ["O", 0.3233, 0.5544, 0.7234], ["La", 0.9331, 0.608, 0.8004], ["O", 0.7811, 0.5096, 0.957], ["O", 0.9469, 0.804, 0.9506], ["O", 0.1069, 0.6173, 0.4469], ["O", 0.2161, 0.0264, 0.8148], ["O", 0.6538, 0.0973, 0.4474], ["O", 0.287, 0.4269, 0.8494], ["La", 0.6595, 0.4051, 0.8256], ["La", 0.7998, 0.3023, 0.9327], ["O", 0.6938, 0.2244, 0.5804], ["Al", 0.3326, 0.3006, 0.6183], ["O", 0.4422, 0.2948, 0.9523], ["O", 0.0412, 0.8079, 0.5232], ["Al", 0.8519, 0.2, 0.8462], ["O", 0.6282, 0.4143, 0.8957], ["La", 0.3165, 0.2218, 0.8149], ["O", 0.456, 0.3304, 0.5885], ["La", 0.7512, 0.9285, 0.4985], ["O", 0.8481, 0.7319, 0.7468], ["La", 0.5386, 0.1539, 0.9012], ["La", 0.4109, 0.4536, 0.903], ["O", 0.5241, 0.5952, 0.5608], ["La", 0.4508, 0.8362, 0.9167], ["O", 0.6358, 0.4887, 0.6989], ["Al", 0.8459, 0.8873, 0.7412], ["O", 0.8376, 0.4535, 0.5394], ["O", 0.2027, 0.2138, 0.8752], ["La", 0.4326, 0.9122, 0.6071], ["La", 0.4914, 0.7061, 0.5069], ["O", 0.2565, 0.2638, 0.4885], ["O", 0.7832, 0.2361, 0.8002], ["La", 0.1551, 0.2499, 0.5545], ["O", 0.3807, 0.3122, 0.6688], ["La", 0.2709, 0.5542, 0.7936], ["La", 0.7944, 0.3621, 0.7206], ["La", 0.4664, 0.4031, 0.729], ["O", 0.297, 0.7456, 0.4742], ["Al", 0.7869, 0.7849, 0.596], ["O", 0.6263, 0.9874, 0.9468], ["O", 0.8534, 0.3515, 0.0076], ["La", 0.3821, 0.8887, 0.8139], ["La", 0.382, 0.1165, 0.6993], ["O", 0.9236, 0.8606, 0.6055], ["Al", 0.9296, 0.9474, 0.826], ["O", 0.1469, 0.0854, 0.4458], ["O", 0.5526, 0.7464, 0.6976], ["O", 0.385, 0.8594, 0.9874], ["O", 0.7805, 0.9157, 0.8324], ["O", 0.6269, 0.6364, 0.442], ["La", 0.3064, 0.7444, 0.6951], ["O", 0.1107, 0.8497, 0.6922], ["O", 0.8498, 0.0428, 0.5417], ["La", 0.1615, 0.0214, 0.8825], ["O", 0.2335, 0.4929, 0.9418], ["O", 0.6509, 0.8194, 0.8896], ["La", 0.9633, 0.7139, 0.6749], ["O", 0.0164, 0.1783, 0.6057], ["O", 0.2783, 0.1548, 0.6088], ["O", 0.27, 0.789, 0.7675], ["O", 0.5184, 0.5091, 0.7877], ["O", 0.11, 0.6512, 0.978], ["O", 0.9532, 0.0837, 0.8498], ["La", 0.5856, 0.6226, 0.6334], ["Al", 0.0388, 0.7994, 0.5764], ["La", 0.6484, 0.9192, 0.6818], ["O", 0.0092, 0.2885, 0.951], ["O", 0.4727, 0.6355, 0.8937], ["O", 0.9552, 0.9413, 0.7742], ["O", 0.0903, 0.535, 0.762], ["Al", 0.8776, 0.3574, 0.5001], ["O", 0.0026, 0.8572, 0.8616], ["Al", 0.6841, 0.7952, 0.8381], ["O", 0.4918, 0.4908, 0.4814], ["La", 0.1354, 0.021, 0.6393], ["O", 0.0293, 0.6418, 0.5808], ["O", 0.6721, 0.4533, 0.6094], ["La", 0.8686, 0.4501, 0.615], ["La", 0.1508, 0.445, 0.7019], ["O", 0.9756, 0.246, 0.5121], ["O", 0.3941, 0.8524, 0.5438], ["O", 0.1782, 0.8509, 0.5914], ["O", 0.5448, 0.0713, 0.6519], ["La", 0.9209, 0.6443, 0.5118], ["O", 0.9352, 0.0105, 0.4698], ["O", 0.267, 0.818, 0.8779], ["La", 0.6721, 0.6191, 0.9117], ["O", 0.7853, 0.4929, 0.7751], ["O", 0.4358, 0.0087, 0.8736], ["Al", 0.9714, 0.0912, 0.5143], ["O", 0.9444, 0.4633, 0.4678], ["La", 0.1018, 0.3774, 0.8903], ["La", 0.8114, 0.9463, 0.908], ["O", 0.8372, 0.0885, 0.9559], ["O", 0.7474, 0.6517, 0.8398], ["O", 0.5631, 0.7053, 0.9671], ["O", 0.9467, 0.4826, 0.6828], ["O", 0.6394, 0.1968, 0.979], ["O", 0.7511, 0.3003, 0.4766], ["La", 0.6398, 0.6544, 0.754], ["O", 0.9009, 0.3306, 0.8701]]}, "definitions": "The barrier for holes is the channel's valence edge less the insulator's, and that for electrons is the insulator's conduction edge less the channel's. By our own rule, the glass's valence edge passes over one filled level for every 20 anions, which in oxides usually puts it 0.2 to 0.7 eV under the highest, and with nitrogen can put it further. Its conduction edge passes over up to as many empty levels that are spread over fewer than ten atoms.", "run_times": ["r²SCAN and HSE06 on the channel's crystal in our DFT code (8 atoms): 44 s on 16 vCPUs (Intel Xeon).", "melt, quench and vibrations of the glass with PET-MAD, 6 runs (100 atoms): 1,351 to 2,062 s each on 4 vCPUs (AMD EPYC).", "r²SCAN relaxation of the glass in our DFT code, 6 runs (100 atoms): 191 to 629 s each on 16 vCPUs (AMD EPYC, Intel Xeon).", "levels of the glass in our DFT code, once with HSE06 and twice with dielectric-dependent PBE0, 6 runs (100 atoms): 270 to 634 s each on 16 vCPUs (AMD EPYC, Intel Xeon).", "melt and quench of the insulator on the channel with PET-MAD, 10 runs (219 atoms): 540 to 3,823 s each on 16 vCPUs (AMD EPYC, Intel Xeon).", "r²SCAN relaxation of the stack in our DFT code, 10 runs (219 atoms): 347 to 895 s each on 16 vCPUs (AMD EPYC, Intel Xeon)."]}